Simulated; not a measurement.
{"formula": "Ge2IF3", "space_group": "C222_1", "property": "spin–orbit splittings at the band edges", "method": {"name": "r²SCAN with spin–orbit coupling", "program": "dft", "known_error": "In our tests on 11 semiconductors with no atom heavier than tellurium, r²SCAN's split-off energies were typically 5% under the measured ones (in Carrier and Wei, arXiv:cond-mat/0403409), while its gaps are usually too narrow, and its spin splittings have had only one test against measurement (Sakano et al., arXiv:1205.3005)."}, "notes": ["The bands, and so the gap, were made self-consistent with spin–orbit coupling, with no atom moved.", "Coordinates of k are in the reciprocal axes of the conventional cell.", "The remaining notes are on the crystal's structure and ground state.", "The gap of a halide in r²SCAN+rVV10 is typically 25 to 35% too narrow, by our tests.", "With spin–orbit coupling a gap in r²SCAN+rVV10 is usually too narrow, so it needn't be nearer the real one than the gap without."], "values": {"r²SCAN_gap_without_the_coupling_eV": 3.27, "r²SCAN_gap_with_the_coupling_eV": 3.1, "valence_top_at": "near k = (0, 0.83, 0)", "conduction_bottom_at": "near k = (0.49, 0.01, 0)", "valence_split_off_energy_eV": 0.39, "valence_spin_splitting_meV": 20, "valence_spin_splitting_coefficient_α_eV_Å": 0.17, "conduction_spin_splitting_meV": 28}, "structure": {"cell": {"a": 4.451, "b": 12.866, "c": 8.464}, "sites": [["Ge", "8c", 0.1139, 0.1387, 0.0501], ["I", "4b", 0, 0.4869, 0.25], ["F", "4b", 0, 0.2062, 0.25], ["F", "8c", 0.0367, 0.2803, 0.5562]], "relaxed_in": "r²SCAN+rVV10", "starting_structure": "a calculated one from the Alexandria database"}, "ground_state": {"method": "r²SCAN+rVV10", "program": "dft", "energy_above_hull_meV_per_atom": 46, "magnetic_order": "none"}, "notes_on_the_results": {"notes": ["Without the coupling, the valence edge at the zone-boundary point k = (0, 1, 0) has three levels within 216 meV. With it, the second pair of levels there lies 107 meV lower than the first, and the third 470 meV lower. That fits one threefold level which the crystal field has split, with a split-off energy of 388 meV, though the levels' orbitals weren't examined.", "Without the coupling, the conduction edge isn't a threefold level that lies clear of the other bands, so it gets no split-off energy.", "Spins at the valence edge: the band's two branches lie 20 meV apart. The edge lies 0.081 Å⁻¹ from the zone-boundary point k = (0, 1, 0), where time reversal makes them meet, and 6.3 meV higher than the band there. Near that point they part by 2αk, with a linear coefficient α of 0.17 eV Å along [0 0 1], 0.13 along [0 1 0], and next to nothing at right angles to both. The spins point towards the point or away from it, in a radial pattern. Their component along any one axis makes up at most 79% of their squared length, with each direction of k weighted by its splitting squared. But the spin–orbit field that splits the branches keeps less to one axis than the spins do, since they follow it more fully along some axes than along others. The field's share, which is the largest α² over the sum of α² along α's three principal axes, is 62%, and counts as the overall share. Rashba's pattern makes up 0% of the spins' squared length, with the same weights.", "Spins at the conduction edge: the band's two branches lie 28 meV apart, with their spins along [1 0 0]. The edge is a valley away from the k-points at which time reversal makes them meet, so it has no linear coefficient. Of such points the band comes nearest to the edge at Γ, 39 meV higher, near which its branches part by 2αk, with α of 0.18 eV Å along [0 1 0] and next to nothing across it."]}, "run_times": {"this_property": ["r²SCAN single point, 2 runs (12 atoms): 6 s (45 k-points) and 12 s (144 k-points) on 4 vCPUs (AMD EPYC).", "r²SCAN single point with band energies, 4 runs (12 atoms, 45 k-points): from 6 s (bands at 10 k-points) to 14 s (bands at 58 k-points) on 4 vCPUs (AMD EPYC), summing to 44 s.", "r²SCAN+SOC single point with band energies (12 atoms, 45 k-points, with a search for the band edges over many further k-points): 23 s on 16 vCPUs (AMD EPYC).", "Together these used 10 vCPU-minutes."]}}